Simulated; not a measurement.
{"formula": "HfO2", "space_group": "Pca2_1", "property": "point defect", "of": {"defect": "Na on Hf's site"}, "method": {"name": "HSE06 supercell at one k-point, with the atoms relaxed from where r²SCAN left them after a search in PBEsol, and corrected for its size, with r²SCAN's changes of energy in a larger supercell of 192 atoms", "program": "VASP 6.6.1, with our DFT code for the band gap and the permittivities, and pydefect 0.10.1 for the correction", "known_error": "This sort of defect wasn't checked systematically, but donors' levels deeper than 0.1 eV were 0.3 eV from measured ones on average, and anion vacancies' 0.5 eV; it binds localised holes less deeply than our study in r²SCAN, by up to 2 eV in the widest gaps; those tests had no larger supercell and no relaxation in the hybrid. This method failed a later check on impurities of many sorts, though it would have passed without the cases in Ge. It missed 11 of 52 measured levels, and we allowed at most a fifth. With each missed one put at a band edge, it was off by 17% of the gap on average, and a guess of mid-gap by 24%. That leaves out 54 more, which it hadn't settled or hadn't been run for. Of the 33 in hosts other than Ge it missed 2, and was off by 9%, against that guess's 24%."}, "notes": ["Charges from +1 to −3 were calculated, in a supercell of 96 atoms whose images lie 10.5 Å apart. There, at one mean-value k-point, away from Γ, VASP relaxed 53 defect structures with PBEsol, and then, with r²SCAN, the best at each charge that the defect held. A relaxation stops, often at its first step in the second functional, once it is predicted to gain under 4 meV more in the first or 8 meV in the second, and that gain is counted. One that runs out of steps may have up to 50 meV left. The size correction (after Kumagai and Oba) uses a static permittivity of 19 to 24 by axis.", "Each charge's spin was chosen at a k-point that splits degenerate levels, and in PBEsol unless another came close there, so a higher one may be the true one. This Na has no valence electron left to give once the defect's charge is −3, so at −1 the further holes are on the host's atoms. Only the nearest neighbours are listed, so longer bonds may be left out.", "The remaining notes are on the crystal's structure and ground state.", "The gap in r²SCAN is typically 20 to 30% too narrow, by our tests."], "caution": "Some of these results are doubtful; see the notes after them.", "values": {"host_band_gap_eV": 6.08, "stable_charges": null, "transition_levels": [{"charges": "+1/-1", "above_valence_band_eV": null, "below_conduction_band_eV": null}, {"charges": "-1/-3", "above_valence_band_eV": 1.5, "below_conduction_band_eV": 4.59}]}, "structure": {"cell": {"a": 5.247, "b": 5.031, "c": 5.06}, "sites": [["Hf", "4a", 0.0325, 0.233, 0], ["O", "4a", 0.133, 0.43, 0.3602], ["O", "4a", 0.2321, 0.9611, 0.7499]], "relaxed_in": "r²SCAN", "starting_structure": "a calculated one from the Materials Project"}, "ground_state": {"method": "r²SCAN", "program": "our DFT code", "energy_above_hull_meV_per_atom": 20, "magnetic_order": "none"}, "notes_on_the_results": {"notes": ["VASP then relaxed the perfect cell and six of the defect's structures in HSE06, on the same lattice. The perfect cell's atoms moved by up to 0.01 Å, which gained 0.02 eV, and the defect's structures were given the same moves beforehand. The valence-band top is the perfect cell's highest level, moved by r²SCAN's step from its k-point to the true top, and the gap of 6.1 eV is HSE06's by our DFT code. These values leave out spin–orbit coupling, which narrows the ground state's gap by 0.05 eV.", "With r²SCAN, VASP also relaxed the states that are stable or nearly so in a larger supercell, of 192 atoms whose images lie 14.3 Å apart, and corrected them likewise. That changed their energies by −0.02 eV at −1, +0.03 eV at −2 and +0.05 eV at −3. HSE06 wasn't run in that cell, and its energies at those charges are given the same changes.", "As the Fermi level rises through the gap, the defect's charge seems to go from +1 to −1, then −3. (+1/−1) isn't settled: at a charge of 0, its hole might trap itself in so polar a crystal, and no distortion that would trap it was calculated. Whatever that state's energy, the charges +1 and −1 cross 0.89 eV above the valence-band top and 5.20 eV below the conduction-band bottom, so the acceptor level is at least that deep. The charge of +1 may not be stable at all, since the state at a charge of 0 may lie lower. (−1/−3) lies 1.50 eV above the valence-band top and 4.59 eV below the conduction-band bottom. It takes more than one electron at once (negative U), and there the charge −2 lies 0.23 eV higher.", "Counting from the valence-band top, the study from r²SCAN's energies, in the same gap, has (0/−1) not settled; (−1/−2) unsettled at 1.21 eV; (−2/−3) at 1.48 eV. That study's energy at a charge of −2 isn't plain r²SCAN's, whose self-interaction tends to spread a carrier. The trapped hole's energy is taken from its orbital, as calculated in the same structure without that carrier.", "At a charge of −3, it has 7 O at 2.19 to 2.49 Å, where Hf had 7 O at 2.03 to 2.25 Å. At a charge of −1, it has 7 O at 2.07 to 2.43 Å, where Hf had 7 O at 2.03 to 2.25 Å, and one O atom has moved 0.9 Å off its site, and two O have formed a bond of 1.48 Å. At a charge of +1, with two unpaired electrons and 72% of the atoms' spin on three O, it has 6 O at 2.08 to 2.33 Å, where Hf had 7 O at 2.03 to 2.25 Å (of which 1 O is now 2.75 Å away), and lies 0.3 Å off the site, and one O atom has moved 1.2 Å off its site, and two O have formed a bond of 1.36 Å.", "The defect's own relaxation in HSE06 gained 0.05 eV at +1, 0.04 eV at −1, 0.33 eV at −2 and 0.02 eV at −3. With self-interaction taken out, the study in r²SCAN traps a hole 1.48 eV from the valence-band top, at a charge of −2. Methods can differ by half an eV or more on such a carrier, even on one structure.", "The following capture's numbers are only for information, and aren't settled, since one of its two states isn't counted as stable. At a charge of −1 the defect can capture an electron from the conduction-band bottom, which frees 4.36 eV. The atoms then move, by 6.0 amu^½ Å in mass-weighted distance, and give 4.28 eV to phonons, so the emission peaks at 0.08 eV. Of that relaxation, 0.30 eV is the correction for the cell's size, mostly for the ions' polarisation beyond it. The motion and its forces are only those within the cell. By the forces that set off that motion, the phonons' mean energy is 54 meV, and so the Huang–Rhys factor is 79. That makes the band 1.14 eV wide at half its height in the cold, and 1.28 eV at 300 K. The two states' parabolas cross 0.00 eV up, which is the classical barrier to capture without light. Any error in HSE06's gap passes into these energies. This capture is at the level (−1/−2), 1.73 eV above the valence-band top and 4.36 eV below the conduction-band bottom. That isn't among the levels above, since the state at a charge of −2 misses being stable by 0.23 eV where it comes nearest. In that state, with one unpaired electron and 74% of the atoms' spin on one O, it has 7 O at 2.19 to 2.49 Å, where Hf had 7 O at 2.03 to 2.25 Å.", "These further numbers aren't settled. A state at a charge of 0 isn't counted, since a carrier is held only weakly or loosely, and a distortion that wasn't calculated might trap it. If it is counted, then by HSE06's own states, at +1, 0, −1, −2 and −3, (+1/0) lies 0.80 eV above the valence-band top, and (0/−1) lies 0.97 eV above the valence-band top.", "HSE06 often makes so wide a gap too narrow, by a few tenths of an eV or, in the widest, by over 2 eV, so levels may lie further from one edge or both than is given, and one just inside the true gap may be missed.", "The functionals r²SCAN and DD-RSH-CAM agree that this defect can turn negative (an acceptor level), but not on whether it can also turn positive (a donor level): in r²SCAN it is stable at a charge of 0, −1, −2 and −3; in DD-RSH-CAM at +1, 0, −1 and −3. A level counts here however deep it is, and needn't dope the crystal. In r²SCAN a state at a disputed charge isn't counted, so that difference may not be real. Further charges may be stable in each. The defect has no settled list of charges in HSE06. The one level that can be compared is (−1/−3): HSE06 and DD-RSH-CAM put it 25% and 31% of the way up their gaps, and differ by 6% of the gap. Levels that aren't settled in r²SCAN or HSE06 are left out of this comparison, and the functionals may differ more on those. These results aren't independent: each hybrid starts from r²SCAN's structures and spins and tries no other charge, and r²SCAN takes HSE06's band edges.", "Across a series of dopants on Hf's site in this crystal, r²SCAN, HSE06 and DD-RSH-CAM mostly agree on the trend of the levels that all three give as values. Among 10 dopants, 29 pairs of those levels have the same charges and lie at least 5% of the gap apart in some functional, and all three put 26 of these pairs in the same order. That leaves out any level that one of them doesn't settle, on which they may agree less. On whether a dopant can turn positive, negative, both or neither anywhere in the gap, they agree for 10 of the 10 whose stable charges all three give.", "The remaining notes are on the crystal's structure and ground state.", "The crystal lies 20 meV per atom above another structure of this formula, a measured one (COD 1528988) in space group P2_1/c."]}, "run_times": {"this_property": ["Our DFT code, r²SCAN single point (12 atoms, 96 k-points): 13 s on 4 vCPUs (AMD EPYC).", "Our DFT code, HSE06 single point with band energies (12 atoms, 36 k-points, bands at 10 k-points): 60 s on 16 vCPUs (AMD EPYC).", "Our DFT code, r²SCAN single point with band energies (12 atoms, 128 k-points, bands at 4 k-points): 17 s on 4 vCPUs (AMD EPYC).", "Our DFT code, r²SCAN DFPT Γ-point phonons, permittivity and Born charges with their ground state (12 atoms, 96 k-points, further k-points of its own for the field's response): 32 s on 16 vCPUs (AMD EPYC).", "pydefect, finite-size charge corrections, 75 runs: 2 to 5 s each on 4 vCPUs, summing to 2.9 min.", "Its runs, timed or not, include those on the perfect crystal, and the semilocal search for the defect's structures."]}}